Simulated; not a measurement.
{"formula": "Li3CeY2S6", "space_group": "C2/m", "property": "band gap", "method": {"name": "HSE06, without phonons or spin–orbit coupling", "program": "dft", "known_error": "We have no test on such magnets, and in our tests on 44 magnetic insulators of 3d metals HSE06 missed the measured gap by 0.7 eV on average."}, "notes": ["Coordinates of k are in the reciprocal axes of the conventional cell.", "The remaining notes are on the crystal's structure and ground state.", "r²SCAN leaves the 4f electron of trivalent Ce at the Fermi level, which can make an insulator a metal. A partly filled 4f shell has several states in r²SCAN, and a calculation can end in one that is up to 0.1 eV per atom above the lowest.", "r²SCAN can choose the wrong magnetic order, or give one to a crystal that really has none."], "caution": "The crystal's structure or ground state is in some doubt; see the notes after the results.", "values": {"band_gap_eV": 2.69, "gap_type": "direct", "valence_top_at": "zone-boundary point k = (0, 1, 0)", "conduction_bottom_at": "zone-boundary point k = (0, 1, 0)", "least_direct_gap_eV": 2.69}, "structure": {"cell": {"a": 6.883, "b": 11.937, "c": 6.59, "beta": 110.19}, "sites": [["Li", "2a", 0, 0, 0], ["Li", "4g", 0, 0.3266, 0], ["Ce", "2d", 0, 0.5, 0.5], ["Y", "4h", 0, 0.1662, 0.5], ["S", "4i", 0.2397, 0, 0.7524], ["S", "8j", 0.2455, 0.1718, 0.2492]], "relaxed_in": "r²SCAN", "starting_structure": "a calculated one from the Alexandria database"}, "ground_state": {"method": "r²SCAN", "program": "dft", "energy_above_hull_meV_per_atom": 17, "band_gap_eV": 0.61, "magnetic_order": "ferromagnetic", "kind_of_order_is_decided_in_this_method": false}, "notes_on_the_results": {"notes": ["Both edges belong to the majority spin.", "The valence bands are as high at Γ, to within 0.01 eV.", "The remaining notes are on the crystal's structure and ground state.", "The magnetic order is undecided, since the lowest states are too close to rank with confidence."]}, "run_times": {"this_property": ["HSE06 single point with band energies (12 atoms, 30 k-points, bands at 4 k-points, spin-polarised): 3.5 min on 16 vCPUs (Intel Xeon)."]}}